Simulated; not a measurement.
{"film": "amorphous In–Mg oxide (In:Mg = 5:1)", "defect": "one added H", "series": "Added H atoms in amorphous In–Mg oxide (In:Mg = 5:1), from site to site", "method": "Plane-wave PAW DFT in our DFT code, at the one k-point (¼, ¼, ¼) and at the film's own fixed lattice. r²SCAN found the structures, with the middle of a smooth cutoff at 330 eV in the searches and then at 540 eV. HSE06, DD-PBE0 and HISS are single points at those structures, at 510 eV. DD-PBE0 has 1/ε∞ = 0.254 of exact exchange, by the film's calculated ε∞, and HISS is a double range-separated hybrid. An even number of electrons was relaxed without spin, and then tested for a lower magnetic state in r²SCAN, but in the hybrids only at saddles with a narrow gap. \"HSE06, relaxed\" is no single point, but has each structure converged again in HSE06. At each charge DFT relaxed starting structures about the site, and for a full shell that stayed there a learned potential proposed more. The lowest form at the site was taken, which needn't be the lowest in the cell. Where hops were searched, it then settled, step by step, into any lower minimum that it reaches with its electrons kept, either over less than 0.2 eV or, if that minimum is no hop away, by a way no higher than its lowest hop. Values are for the settled form unless they say otherwise. H was searched throughout one sphere, of radius 3.5 Å about an O, so its forms lie at different places. At +1 it's a hydroxyl. At −1 it was searched as H⁻ on metal, and separately as a hydroxyl beside two electrons that metals trap within 4.2 Å of the H, and a level takes the lower of those in each method unless it says otherwise. That second search mostly began by drawing two metals together as the O between them made way, or by making room for a lone pair on any Sn, Sb or Ge. It had no learned potential, hops or settling, so how fast its form arises is unknown, and charge 0 wasn't started from it. A hop moves an O or H by over 1.5 Å to another site, or changes what an H is bonded to. It keeps any trapped electrons at every minimum and saddle on its way, and in r²SCAN has a barrier back of at least 0.15 eV. Its barrier is r²SCAN's highest saddle over the start, with no zero-point energy or correction for images. Where it has several, those within 0.1 eV of that one were tested too, and some lower ones, as where its prefactor is large. Its rate adds the waiting time over any of them that lengthens the wait by a quarter or more in some method. An untested one may still be the slowest. A rate is along that one way, and counts no time in any minimum but the start. A hop's end may fall further. A single hop may be undone, so these aren't the activation energies of diffusion. Climbing-image nudged elastic bands (NEBs) ran towards the likeliest neighbouring minima. A saddle was sought at each hump, and any that converged was relaxed down both sides, until saddles, or NEBs with no hump, joined the two ends, or a few rounds had run. The lowest hops found are given, with each sort of end in turn. Rates are from harmonic transition-state theory with quantum modes and no thermal expansion, times Skodje and Truhlar's tunnelling factor for a parabolic barrier. A prefactor is one saddle's rate divided by exp(−barrier/kT), so it includes the zero-point energy, which the barrier leaves out. Every method's rate has r²SCAN's prefactor, in which any other mode within 15 cm⁻¹ of zero counts as 15. The modes are the whole cell's, at the lower cutoff. Structures and charges are r²SCAN's. A metal counts as bonded to O and to H within 2.65 and 2.45 Å for In and 2.65 and 2.45 Å for Mg. A bond to O is broken or made if it passes that by 0.15 Å on both sides. Coordinates are in Å from the O, the vacant site, the H or the middle of two H.", "film's_making": "The film is modelled by 6 cubic and periodic cells of 145 atoms, with no surface and no hydrogen of their own. They're fully oxidised (In at +3, Mg at +2), so no cation dopes them, and they have no carriers. A learned potential cooled each from a melt, at 30 K/ps from 1,900 to 700 K, at no pressure. Its cations began mixed at random, and cells so small can't show whether they would separate. 2 more of this film's cells were dropped for beginning to crystallise. r²SCAN relaxed the cells to zero pressure, though a cube keeps a shear stress, mostly of 1 to 2 GPa, and aged them: it put a vacancy (neutral, and +2) or a proton at each O, or a hydride beside each metal atom, relaxed, undid that and relaxed again, and kept forms that were over 0.04 eV lower with no O–O or metal–metal bond. A wider search can still find lower ones. A sputtered or ALD film isn't made so, and its structure may differ.", "known_errors": "A random sample of defects was repeated, across some tens of amorphous oxides of In or Sn with various other cations. At the same structures, 55 r²SCAN barriers differed in VASP by 0.04 eV (root mean square; 5% of their mean). Against the RPA at the same structures, 227 barriers differed by 14% of their mean in r²SCAN, 8% in HSE06, 7% in DD-PBE0 and 18% in HISS (root mean squares). On average r²SCAN's were 7% lower, and HISS's 7% higher. The following tests are of the same methods in amorphous In–Ga–Zn oxides, and not in this film. At 34 sites r²SCAN's search was repeated with twice the effort and another seed. Of their 50 lowest barriers, 37 stayed within 0.05 eV. The rest moved by a median of 24%, and three several-fold, mostly as the defect began in another form. At the full cutoff and with opposite finite differences, 12 hops' r²SCAN prefactors moved by 0.08 of a decade (root mean square; 20%), but the harmonic approximation itself wasn't tested. Converged again in cells eight times as large, in r²SCAN at the lower cutoff, 61 barriers moved by 0.10 eV (root mean square; 12% of their mean), and most where the defect rearranges the film widely. Nine more had saddles whose filled level lay over r²SCAN's conduction edge or within 0.3 eV of it, and at least four of those ionised. Even with their electrons kept at the defect, the nine fell by 25% on average (17% in HSE06 at those structures), and two by over 75%. ", "lab_check": "Nothing that this method gives for defects in this film has been checked against measurements. Against six measured amorphous oxides with Sn or Mg, HSE06's gaps were on average 31% too narrow, and HISS's and DD-PBE0's 12 and 15% off (root mean squares). What follows is of the same method in oxides of In, Ga and Zn alone. We found no measurement of single hops in a film, or of H⁻'s, so only H⁺'s long-range diffusion was tested. For H⁺ in crystalline In₂O₃, HSE06's diffusivity at 450 °C was 6 times the measured one, within our bar of 30 times, but its activation energy was 44% (0.21 eV) too high, which misses our bar of 25%. In amorphous InGaZnO₄, HSE06's diffusivity (a geometric mean of eight cells) was off from four measured ones by a factor of 12 (from the logarithms' root mean square), within the bar of 30, being about 12 times too low at 100 °C and 19 times too high at 400. Its activation energy was 54% (0.44 eV) over the slope through those four, which misses the bar of 25%, and the other methods' were 46 to 68% over. The search was widened after the first comparison, in which HSE06 had a factor of 14 and 61%. The four are from one study, by way of a later paper's figure, of films rich in H whose ratio we took to be 1:1:1, and don't lie on one line: deuterium's slope up to 200 °C is 0.89 eV, and H's from 300 °C is 1.29. In crystalline ZnO, where we set no bar as measured slopes disagree, HSE06's diffusivity at 300 °C was about 85 times two measured ones, which traps may lower. Models of films' anneals and transistors' drift that were built on like calculations have missed their tests against measurements.", "cell": {"atoms": "In50 Mg10 O85", "side_Å": 12.34, "film's_density_g/cm³": 6.47}, "site": "cell 4, site 144, an O that was chosen at random, apart from its cell's others", "charges": [{"charge": "+1", "start": {"hydrogen_is": "a hydroxyl", "hydrogen": [{"nearest_O_Å": 0.971, "next_O_Å": 2.31, "between_those_O_Å": 3.11, "nearest_O's_metals": "Mg at 2.12 Å (5 O), In at 2.17 Å (5 O), In at 2.28 Å (6 O)", "Bader_charge_e": 0.59}]}, "search": "15 relaxations at neighbouring places, 17 NEBs and 24 saddles", "hops": [{"hop": "the proton moves to another O", "saddles_on_the_way": 1, "H_moves_Å": [1.17], "film's_change": {"furthest_move": "O by 0.28 Å"}, "saddle": {"its_unstable_mode_moves_most": "H", "hydrogen": [{"nearest_O_Å": 1.199, "next_O_Å": 1.27, "between_those_O_Å": 2.46, "nearest_O's_metals": "Mg at 2.07 Å (5 O), In at 2.10 Å (5 O), In at 2.19 Å (6 O)", "Bader_charge_e": 0.61}], "atoms_within_3.5_Å_of_the_moving_H_xyz": "H 0.00 0.00 0.00; O 1.15 -0.09 -0.32; O -1.18 0.06 0.47; In 1.36 -1.93 0.68; In -1.38 2.05 -0.58; O 1.07 -0.15 2.37; Mg 2.46 0.60 1.11; In -1.00 0.58 2.62; O 0.17 1.76 -2.45; O -0.46 -2.14 -2.09; In 2.11 1.04 -1.93; In -2.46 -1.23 -1.69; O -2.44 0.81 -2.01; O -1.17 2.58 1.91; O -0.07 -3.32 0.93", "imaginary_wavenumber_cm⁻¹": 932}, "end": {"hydrogen_is": "a hydroxyl", "hydrogen": [{"nearest_O_Å": 0.994, "next_O_Å": 1.78, "between_those_O_Å": 2.76, "nearest_O's_metals": "In at 2.24 Å (6 O), In at 2.35 Å (6 O)", "Bader_charge_e": 0.6}]}, "end_over_the_start_eV": {"r²SCAN": 0.05, "HSE06": -0.03, "DD-PBE0": -0.03, "HISS": -0.1, "HSE06, relaxed": -0.03}, "barrier_eV": {"r²SCAN": 0.26, "HSE06": 0.2, "DD-PBE0": 0.2, "HISS": 0.21, "HSE06, relaxed": 0.19}, "barrier's_range_across_methods": {"eV": 0.07, "percent_of_their_mean": 32}, "zero-point_change_eV": -0.09, "rates": {"100 °C": {"prefactor_THz": 39.0, "log10_of_the_rate_per_second": {"r²SCAN": 10.1, "HSE06": 10.9, "DD-PBE0": 10.8, "HISS": 10.8, "HSE06, relaxed": 11.0}, "range_in_decades": 0.9, "H's_rate_over_D's": 4.7}, "250 °C": {"prefactor_THz": 12.0, "log10_of_the_rate_per_second": {"r²SCAN": 10.6, "HSE06": 11.2, "DD-PBE0": 11.1, "HISS": 11.1, "HSE06, relaxed": 11.2}, "range_in_decades": 0.6, "H's_rate_over_D's": 3.1}, "400 °C": {"prefactor_THz": 6.6, "log10_of_the_rate_per_second": {"r²SCAN": 10.9, "HISS": 11.3}, "range_in_decades": 0.4, "H's_rate_over_D's": 2.4}}, "notes": ["No rate is given where the highest saddle counted, with its zero-point energy, is under 2kT, or where it would pass kT/h, as the theory then fails."]}, {"hop": "the proton moves to another O", "saddles_on_the_way": 1, "H_moves_Å": [1.5], "film's_change": {"furthest_move": "In by 0.42 Å"}, "saddle": {"its_unstable_mode_moves_most": "H", "hydrogen": [{"nearest_O_Å": 1.243, "next_O_Å": 1.25, "between_those_O_Å": 2.48, "nearest_O's_metals": "In at 2.31 Å (6 O), In at 2.32 Å (5 O), Mg at 2.33 Å (6 O), In at 2.39 Å (5 O)", "Bader_charge_e": 0.6}], "atoms_within_3.5_Å_of_the_moving_H_xyz": "H 0.00 0.00 0.00; O -0.62 -0.88 -0.61; O 0.82 0.67 0.67; In 1.04 -0.91 2.02; In 1.56 -1.46 -1.40; In 1.83 2.04 -0.68; In -2.82 -0.17 -0.31; O 1.94 0.41 -2.04; O 1.98 -2.22 0.47; O -2.05 0.87 2.04; O -0.09 2.82 -1.17; In -1.27 -2.92 0.26; O -0.40 -2.29 2.24; O -2.66 1.85 -0.62; Mg -1.35 -1.44 -2.75", "imaginary_wavenumber_cm⁻¹": 1139}, "end": {"hydrogen_is": "a hydroxyl", "hydrogen": [{"nearest_O_Å": 0.982, "next_O_Å": 2.03, "between_those_O_Å": 2.97, "nearest_O's_metals": "Mg at 2.23 Å (6 O), In at 2.36 Å (6 O), In at 2.38 Å (5 O), In at 2.60 Å (5 O)", "Bader_charge_e": 0.6}]}, "end_over_the_start_eV": {"r²SCAN": 0.08, "HSE06": 0.08, "DD-PBE0": 0.08, "HISS": 0.07, "HSE06, relaxed": 0.08}, "barrier_eV": {"r²SCAN": 0.4, "HSE06": 0.43, "DD-PBE0": 0.43, "HISS": 0.5, "HSE06, relaxed": 0.42}, "barrier's_range_across_methods": {"eV": 0.1, "percent_of_their_mean": 23}, "zero-point_change_eV": -0.12, "rates": {"100 °C": {"prefactor_THz": 530.0, "log10_of_the_rate_per_second": {"r²SCAN": 9.3, "HSE06": 9.0, "DD-PBE0": 8.9, "HISS": 8.0, "HSE06, relaxed": 9.0}, "range_in_decades": 1.3, "H's_rate_over_D's": 5.8}, "250 °C": {"prefactor_THz": 120.0, "log10_of_the_rate_per_second": {"r²SCAN": 10.2, "HSE06": 10.0, "DD-PBE0": 9.9, "HISS": 9.3, "HSE06, relaxed": 10.0}, "range_in_decades": 0.9, "H's_rate_over_D's": 3.4}, "400 °C": {"prefactor_THz": 58.0, "log10_of_the_rate_per_second": {"r²SCAN": 10.8, "HSE06": 10.6, "DD-PBE0": 10.5, "HISS": 10.0, "HSE06, relaxed": 10.6}, "range_in_decades": 0.7, "H's_rate_over_D's": 2.6}}}, {"hop": "the proton moves to another O", "saddles_on_the_way": 1, "H_moves_Å": [1.9], "film's_change": {"furthest_move": "In by 0.85 Å", "move_over_0.5_Å": "1 In and 1 O", "bonds_broken": "1 In–O", "bonds_made": "1 In–O"}, "saddle": {"its_unstable_mode_moves_most": "H", "hydrogen": [{"nearest_O_Å": 1.232, "next_O_Å": 1.24, "between_those_O_Å": 2.41, "nearest_O's_metals": "In at 2.19 Å (6 O), In at 2.23 Å (5 O), In at 2.26 Å (6 O)", "Bader_charge_e": 0.6}], "atoms_within_3.5_Å_of_the_moving_H_xyz": "H 0.00 0.00 0.00; O -0.12 0.69 -1.01; O 0.63 -0.51 0.94; In 2.00 0.31 -0.61; In -1.89 1.17 1.17; O -2.70 -0.05 -0.38; O -0.30 2.64 1.14; In -1.90 0.13 -2.23; O 1.91 -1.46 -1.80; In 0.60 -2.51 1.55; O -0.69 -2.94 -0.35; Mg 1.93 -0.16 2.52; O -2.16 -1.00 2.24; O 2.81 1.18 1.27; In 0.34 2.48 -2.32", "imaginary_wavenumber_cm⁻¹": 1189}, "end": {"hydrogen_is": "a hydroxyl", "hydrogen": [{"nearest_O_Å": 0.971, "next_O_Å": 2.04, "between_those_O_Å": 2.72, "nearest_O's_metals": "In at 2.18 Å (6 O), In at 2.21 Å (6 O), In at 2.30 Å (5 O)", "Bader_charge_e": 0.59}]}, "end_over_the_start_eV": {"r²SCAN": 0.38, "HSE06": 0.35, "DD-PBE0": 0.35, "HISS": 0.31, "HSE06, relaxed": 0.35}, "barrier_eV": {"r²SCAN": 0.71, "HSE06": 0.75, "DD-PBE0": 0.75, "HISS": 0.83, "HSE06, relaxed": 0.75}, "barrier's_range_across_methods": {"eV": 0.13, "percent_of_their_mean": 17}, "zero-point_change_eV": -0.14, "rates": {"100 °C": {"prefactor_THz": 1400.0, "log10_of_the_rate_per_second": {"r²SCAN": 5.6, "HSE06": 5.1, "DD-PBE0": 5.0, "HISS": 3.9, "HSE06, relaxed": 5.0}, "range_in_decades": 1.7, "H's_rate_over_D's": 6.0}, "250 °C": {"prefactor_THz": 300.0, "log10_of_the_rate_per_second": {"r²SCAN": 7.7, "HSE06": 7.3, "DD-PBE0": 7.2, "HISS": 6.5, "HSE06, relaxed": 7.2}, "range_in_decades": 1.2, "H's_rate_over_D's": 3.4}, "400 °C": {"prefactor_THz": 140.0, "log10_of_the_rate_per_second": {"r²SCAN": 8.9, "HSE06": 8.6, "DD-PBE0": 8.5, "HISS": 7.9, "HSE06, relaxed": 8.5}, "range_in_decades": 0.9, "H's_rate_over_D's": 2.6}}}]}, {"charge": "−1", "start": {"hydrogen_is": "H on metal", "hydrogen": [{"nearest_O_Å": 2.477, "its_metals": "In at 1.81 Å (6 O), Mg at 2.07 Å (5 O)", "Bader_charge_e": -0.49}]}, "search": "42 relaxations at neighbouring places, 14 NEBs and 19 saddles", "ionising": "It can give electrons to the conduction band, as it becomes a hydroxyl. In r²SCAN the lowest such way found has its top 0.55 eV over the start. That is only an upper bound, and has no rate, since the band lies well over its true edge at this k-point. That way is lower than any hop that was found at this charge, so in r²SCAN it would probably ionise first.", "hops": [{"hop": "H moves among the metals", "saddles_on_the_way": 1, "H_moves_Å": [2.58], "film's_change": {"furthest_move": "O by 0.80 Å", "move_over_0.5_Å": "2 O", "bonds_broken": "1 In–O and 1 Mg–O", "bonds_made": "1 In–O"}, "saddle": {"its_unstable_mode_moves_most": "H", "hydrogen": [{"nearest_O_Å": 2.257, "its_metals": "Mg at 1.86 Å (4 O), In at 2.07 Å (5 O)", "Bader_charge_e": -0.59}], "atoms_within_3.5_Å_of_the_moving_H_xyz": "H 0.00 0.00 0.00; Mg 1.64 -0.85 -0.23; In -1.34 -1.00 1.22; O -1.91 1.01 0.64; O 0.57 -2.12 1.01; O -0.49 1.96 -1.59; In -1.96 0.36 -1.73; O 1.38 2.29 0.67; O -2.26 -1.67 -0.61; In -0.61 2.59 1.25; O 1.31 -2.09 -1.73; O 2.58 0.40 -1.52; In 1.55 2.16 -1.64; O 3.29 -0.64 0.94", "imaginary_wavenumber_cm⁻¹": 247}, "end": {"hydrogen_is": "H on metal", "hydrogen": [{"nearest_O_Å": 2.378, "its_metals": "In at 2.01 Å (5 O), Mg at 2.14 Å (4 O), In at 2.43 Å (5 O)", "Bader_charge_e": -0.56}]}, "end_over_the_start_eV": {"r²SCAN": 0.39, "HSE06": 0.43, "DD-PBE0": 0.43, "HISS": 0.48, "HSE06, relaxed": 0.42}, "barrier_eV": {"r²SCAN": 0.6, "HSE06": 0.63, "DD-PBE0": 0.63, "HISS": 0.66, "HSE06, relaxed": 0.62}, "barrier's_range_across_methods": {"eV": 0.06, "percent_of_their_mean": 9}, "zero-point_change_eV": -0.02, "rates": {"100 °C": {"prefactor_THz": 11.0, "log10_of_the_rate_per_second": {"r²SCAN": 4.9, "HSE06": 4.6, "DD-PBE0": 4.6, "HISS": 4.1, "HSE06, relaxed": 4.7}, "range_in_decades": 0.8, "H's_rate_over_D's": 1.4}, "250 °C": {"prefactor_THz": 10.0, "log10_of_the_rate_per_second": {"r²SCAN": 7.2, "HSE06": 7.0, "DD-PBE0": 6.9, "HISS": 6.6, "HSE06, relaxed": 7.1}, "range_in_decades": 0.6, "H's_rate_over_D's": 1.3}, "400 °C": {"prefactor_THz": 9.5, "log10_of_the_rate_per_second": {"r²SCAN": 8.5, "HSE06": 8.3, "DD-PBE0": 8.3, "HISS": 8.0, "HSE06, relaxed": 8.4}, "range_in_decades": 0.4, "H's_rate_over_D's": 1.3}}}, {"hop": "H moves among the metals", "saddles_on_the_way": 1, "H_moves_Å": [3.65], "film's_change": {"furthest_move": "O by 1.14 Å", "move_over_0.5_Å": "5 O, 1 In and 1 Mg", "bonds_broken": "3 In–O and 1 Mg–O", "bonds_made": "2 In–O and 1 Mg–O"}, "saddle": {"its_unstable_mode_moves_most": "H", "hydrogen": [{"nearest_O_Å": 2.269, "its_metals": "In at 1.91 Å (5 O), In at 1.95 Å (5 O)", "Bader_charge_e": -0.33}], "atoms_within_3.5_Å_of_the_moving_H_xyz": "H 0.00 0.00 0.00; In -0.43 1.84 0.32; In -1.49 -1.15 -0.52; O -0.90 -0.42 2.04; O 2.22 0.03 0.65; O -1.89 0.88 -1.16; O 1.06 1.68 -1.51; O 0.78 -2.32 -0.85; In -0.62 0.93 -2.74; In 2.05 -1.89 1.19; In 3.08 0.98 -0.96; O -1.59 -2.90 0.69; O -2.47 1.97 1.35", "imaginary_wavenumber_cm⁻¹": 114}, "end": {"hydrogen_is": "H on metal", "hydrogen": [{"nearest_O_Å": 2.096, "its_metals": "In at 1.74 Å (4 O), In at 2.24 Å (5 O), Mg at 2.24 Å (6 O)", "Bader_charge_e": -0.36}]}, "end_over_the_start_eV": {"r²SCAN": 0.61, "HSE06": 0.64, "DD-PBE0": 0.65, "HISS": 0.72, "HSE06, relaxed": 0.63}, "barrier_eV": {"r²SCAN": 1.26, "HSE06": 1.34, "DD-PBE0": 1.36, "HISS": 1.54, "HSE06, relaxed": 1.34}, "barrier's_range_across_methods": {"eV": 0.28, "percent_of_their_mean": 20}, "zero-point_change_eV": -0.06, "rates": {"100 °C": {"prefactor_THz": 57.0, "log10_of_the_rate_per_second": {"HSE06": -4.4, "DD-PBE0": -4.5, "HISS": -7.0, "HSE06, relaxed": -4.3}, "range_in_decades": 2.8, "H's_rate_over_D's": 1.2}, "250 °C": {"prefactor_THz": 45.0, "log10_of_the_rate_per_second": {"HSE06": 0.7, "DD-PBE0": 0.6, "HISS": -1.2, "HSE06, relaxed": 0.8}, "range_in_decades": 2.0, "H's_rate_over_D's": 1.1}, "400 °C": {"prefactor_THz": 40.0, "log10_of_the_rate_per_second": {"HSE06": 3.5, "DD-PBE0": 3.5, "HISS": 2.1, "HSE06, relaxed": 3.6}, "range_in_decades": 1.5, "H's_rate_over_D's": 1.1}}, "notes": ["At the saddle, in r²SCAN, the highest filled level lies over the conduction edge or within 0.3 eV of it, so in a larger cell the band may take its electrons.", "At the end, in r²SCAN, the highest filled level lies over the conduction edge or within 0.3 eV of it, so in a larger cell the band may take its electrons."]}]}], "note_on_the_runs": "A run of rough relaxations has up to four, with the time of all and the steps of the longest.", "run_times": ["rough r²SCAN relaxations of a search, in our DFT code, 16 runs (146 atoms): 112 to 1,755 s each on 4 vCPUs (AMD EPYC, Intel Xeon).", "rough r²SCAN bands, with their saddles and descents, in our DFT code, 31 runs (146 atoms): 112 to 4,779 s each on 4 vCPUs (AMD EPYC, Intel Xeon).", "r²SCAN saddle search and single point, in our DFT code, 6 runs (146 atoms): 156 to 509 s each on 8 vCPUs (AMD EPYC, Intel Xeon).", "single points in HSE06, DD-PBE0, HISS, with the search for lower states, in our DFT code, 5 runs (146 atoms): 36 to 40 s each on one H100.", "HSE06 saddle search and single point, in our DFT code, 3 runs (146 atoms): 27 to 37 s each on one H100.", "r²SCAN relaxation and single point, in our DFT code, 5 runs (146 atoms): 132 to 319 s each on 8 vCPUs (AMD EPYC, Intel Xeon).", "single points in HSE06, DD-PBE0, HISS, with the search for lower states, in our DFT code, 4 runs (146 atoms): 617 to 1,679 s each on 16 vCPUs (AMD EPYC, Intel Xeon).", "HSE06 relaxation and single point, in our DFT code, 4 runs (146 atoms): 302 to 593 s each on 16 vCPUs (AMD EPYC, Intel Xeon).", "the whole cell's rough r²SCAN force constants, by finite differences, in our DFT code, 7 runs (146 atoms): 1,821 to 7,630 s each on 16 vCPUs (AMD EPYC, Intel Xeon).", "HSE06 saddle search and single point, in our DFT code, 2 runs (146 atoms): 610 to 1,578 s each on 16 vCPUs (AMD EPYC, Intel Xeon).", "HSE06 relaxation and single point, in our DFT code (146 atoms): 30 s on one H100.", "single points in HSE06, DD-PBE0, HISS, with the search for lower states, in our DFT code (146 atoms): 2,530 s on 32 vCPUs (Intel Xeon)."]}